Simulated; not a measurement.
{"formula": "Tl3Sc2PuSe6", "space_group": "C2/m", "property": "refractive index and optical absorption", "method": {"name": "r²SCAN+rVV10 by independent particles, moved to HSE06's gap, without excitons, local fields, phonons or spin–orbit coupling", "program": "dft", "known_error": "We have no test on magnets, and in our tests on 54 other crystals with direct gaps over 1.2 eV, it missed the refractive index measured below the gap by 3% on average."}, "notes": ["Spin–orbit coupling, which is left out, splits a partly filled f shell, and may change the gap and this spectrum markedly.", "The onsets share the error of HSE06's gap. We have no test on such magnets, and in our tests on four magnetic dioxides of actinides HSE06 missed the measured gap by 0.3 eV on average.", "The remaining notes are on the crystal's structure and ground state.", "A partly filled 5f shell has several states in r²SCAN, and a calculation can end in one that is up to 0.1 eV per atom above the lowest, with another gap and another ranking of the magnetic orders.", "r²SCAN puts the filled 5f levels of plutonium too high and the empty ones too low, so the real gap may be much wider than r²SCAN's.", "r²SCAN+rVV10 can choose the wrong magnetic order, or give one to a crystal that really has none."], "caution": "Some of these results are doubtful; see the notes after them.", "values": {"refractive_index_at_long_wavelengths": 2.87, "electronic_permittivity": 8.26, "refractive_index_at_589_nm": 3.28, "refractive_index_at_589_nm_by_polarisation": {"at 34° from c": 3.24, "at 35° from a": 3.27, "at 42° from b": 3.33}, "birefringence_at_long_wavelengths": 0.056, "birefringence_at_589_nm": 0.085, "abbe_number": null, "onset_of_direct_absorption_at_1_per_μm_eV": 1.8, "onset_above_band_gap_eV": 0.3, "onset_of_direct_absorption_at_10_per_μm_eV": 2.67, "direct_absorption_at_589_nm_per_μm": 2.1, "efficiency_of_an_ideal_solar_cell_0.5_μm_thick_by_direct_absorption_percent": 22.0}, "structure": {"cell": {"a": 7.006, "b": 12.123, "c": 7.985, "beta": 106.98}, "sites": [["Tl", "2a", 0, 0, 0], ["Tl", "4g", 0, 0.3386, 0], ["Sc", "4h", 0, 0.167, 0.5], ["Pu", "2d", 0, 0.5, 0.5], ["Se", "4i", 0.2143, 0, 0.6966], ["Se", "8j", 0.2429, 0.3243, 0.7014]], "relaxed_in": "r²SCAN+rVV10", "starting_structure": "a calculated one from the Alexandria database"}, "ground_state": {"method": "r²SCAN+rVV10", "program": "dft", "energy_above_hull_meV_per_atom": 8, "magnetic_order": "antiferromagnetic"}, "notes_on_the_results": {"notes": ["Every transition is moved up by 0.64 eV, which makes the least direct gap 1.56 eV, as in HSE06. The band gap in HSE06 is 1.50 eV, and without phonons nothing is absorbed between the two.", "The transition across r²SCAN+rVV10's least direct gap is forbidden or nearly so: its Kane energy 2|p|²/m is under 0.01 eV. The first transition at that point whose mean Kane energy is 1 eV or more lies 1.86 eV higher.", "The polarisations' onsets lie close together: their spread, from where one reaches 1 per μm to where all do, is 0.04 eV.", "Up to 9 eV, the mean ε₂, smoothed by 0.1 eV, has a peak of 14 at 4.7 eV.", "Light of 589 nm lies above the direct gap, so the index there is the real part of a complex one, which we haven't tested and which can change fast with the wavelength. The mean index rises by 0.1809 from 656 to 486 nm, for an Abbe number of 12.6, which doesn't count, since the crystal absorbs at or near those wavelengths.", "Sunlight (AM1.5G) offers 28.9 mA/cm² above the band gap of 1.50 eV, of which a film 500 nm thick on a mirror, with no reflection at its front, absorbs 20.0 by direct transitions. With only the radiative loss of a perfect absorber with that gap, a film's efficiency would be 22.0%.", "In a magnet one shift for all transitions is crude, and those within an ion's own shell, which colour many such crystals, are missing. Its magnetic order, with its orbitals, has less symmetry than the given structure, and so adds to any difference between polarisations. Domains, or warmth, would average that part out. With Tl and Pu, spin–orbit coupling could lower the edge by anything from almost nothing to about 1.2 eV, and no value from this spectrum is corrected for that. If p, d or f levels of Tl and Pu form a band edge, spin–orbit coupling mixes them, which can brighten a weak or forbidden transition, though not one that parity forbids. r²SCAN+rVV10 misplaces the f levels of Pu, so the transitions from or to them are unreliable.", "The remaining notes are on the crystal's structure and ground state.", "The ground state's moments on plutonium are the spins alone, without the orbital moments that spin–orbit coupling brings. The real moments on plutonium, and their order, may be quite different, or they may vanish.", "In its magnetic order, a distortion strains the crystal by up to 0.3%, which is averaged out in the structure that is given.", "The ground state's band edges weren't searched for again with spin–orbit coupling, so its gap with that may be too wide."]}, "run_times": {"this_property": ["HSE06 single point with band energies, 2 runs (24 atoms, 18 k-points, bands at 8 k-points, spin-polarised): 70 to 86 min each on 32 vCPUs (Intel Xeon).", "PBEsol+U single point, 2 runs (24 atoms, 4 k-points, spin-polarised): 20 s to 3.4 min each on 4 vCPUs (AMD EPYC).", "PBEsol+U search for the lowest filling of the orbitals (24 atoms, 4 k-points, spin-polarised, light settings): 4.1 min on 4 vCPUs (AMD EPYC).", "r²SCAN+rVV10 single point with independent-particle optics, 2 runs (24 atoms, 90 k-points, spin-polarised): 12 min (1 k-point for the optics, 81 empty bands) and 2.0 h (160 empty bands, k·p interpolation between the k-points) on 16 vCPUs (Intel Xeon).", "Together these used 119 vCPU-hours."]}}